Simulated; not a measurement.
{"formula": "ScAsTe", "space_group": "P4/nmm", "property": "electric field gradients and quadrupole couplings", "method": {"name": "r²SCAN", "program": "dft", "known_error": "In our tests on 74 crystals, 83 quadrupole couplings of various elements lay typically 10% from the measured ones, and within 25% four times in five, though small ones can be far off."}, "notes": ["The gradients are for atoms at rest. Vzz is the tensor's principal value of largest size. A coupling is the size of eQVzz/h, for the isotope's tabulated quadrupole moment Q (Stone, IAEA, INDC(NDS)-0833, 2021).", "Spin–orbit coupling is left out, which can move the gradients at and beside Te. In our tests it moved some heavy elements' by next to nothing, and Bi's in Bi₂Se₃ by over half."], "caution": "Some of these results are doubtful; see the notes after them.", "values": {"sites": {"Sc": {"Vzz_1e21_V_per_m2": 0.76, "asymmetry": 0.0, "isotope": "45Sc", "quadrupole_coupling_size_MHz": 4.04, "highest_NQR_line_MHz": 0.865}, "As": {"Vzz_1e21_V_per_m2": -26.2, "asymmetry": 0.0, "Vzz_axis": "along c", "isotope": "75As", "quadrupole_coupling_size_MHz": 197, "highest_NQR_line_MHz": 98.4}, "Te": {"Vzz_1e21_V_per_m2": 8.02, "asymmetry": 0.0}}}, "structure": {"origin_choice": 2, "cell": {"a": 3.911, "c": 8.773}, "sites": [["Sc", "2c", 0.25, 0.25, 0.2477], ["As", "2a", 0.75, 0.25, 0], ["Te", "2c", 0.25, 0.25, 0.6313]], "relaxed_in": "r²SCAN", "starting_structure": "a calculated one from the Alexandria database"}, "ground_state": {"method": "r²SCAN", "program": "dft", "energy_above_hull_meV_per_atom": 73, "magnetic_order": "none"}, "notes_on_the_results": {"notes": ["By Löwdin's projections, As's p orbital along the axis of Vzz holds 1.45 electrons, and the two across it 1.03 each on average. These counts move charge from anions to cations, so they compare only between sites with like neighbours, and to about 0.03 electron. In our tests such counts followed large changes of a gradient, but not always those of about 10%.", "At Sc and Te, a coarser mesh of k-points may change the gradient by up to a quarter, or by 0.04 × 10²¹ V/m² where it is small.", "The remaining notes are on the crystal's structure and ground state.", "Another structure of this formula, one from Alexandria in space group Pnma, lies 20 meV per atom below the crystal."]}, "run_times": {"this_property": ["r²SCAN single point with electric field gradients (6 atoms, 2,904 k-points): 12 s on 16 vCPUs (AMD EPYC).", "r²SCAN single point with electric field gradients (6 atoms, 1,280 k-points): 16 s on 4 vCPUs (AMD EPYC).", "r²SCAN single point (6 atoms, 648 k-points): 13 s on 4 vCPUs (AMD EPYC).", "Together these used 5.1 vCPU-minutes."]}}